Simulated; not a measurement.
{"formula": "NbSe3", "space_group": "P2_1/m", "property": "orbital make-up of the electronic states", "method": {"name": "r²SCAN+rVV10, with Löwdin's projections of the states", "program": "our DFT code", "known_error": "In our tests on 61 crystals, our DFT code and VASP agreed within 0.05 eV on a centre and 1 point on a share nine times in ten, but another choice of orbitals often changes a share by 10 to 60% of itself, and typically moves a centre by 0.1 eV, or by 0.3 for an early metal's d and 0.7 for a metal's p."}, "notes": ["Our DFT code projects the states on free atoms' orbitals, made orthogonal by Löwdin's method, and our own script averages over energy, so counts and shares are approximate.", "A shell's centre is the mean energy of the middle 80% of its filled states, over all its element's atoms, and its marks are the means around their 10% and 90% points. Its count includes its share of the bonds, so a formally empty shell has one too.", "Energies are from the Fermi level, and states are counted down to −17 eV. A shell may have gaps between its marks, so its centre is a mean and needn't be a level. Weight in a distant band can pull a mark far out, and the centre too.", "Densities of states are of both spins, and are converged to about 5%, except beside narrow peaks and in dips. Those at the Fermi level are averaged over about 0.1 eV, so beside a steep edge they take in its tail.", "The rest of the states lies in shells that aren't named, such as most elements' outer s, or in no orbital, as between the atoms. Most metals' empty p shells aren't projected on, so their neighbours' counts and shares take in part of that weight.", "These states are calculated without spin–orbit coupling, which would split Se 4p.", "The remaining notes are on the crystal's structure and ground state.", "A crystal with this formula and space group has been made, but this one began from another, predicted structure, and needn't have the same arrangement of atoms."], "structure": {"cell": {"a": 5.295, "b": 3.477, "c": 9.373, "beta": 97.99}, "sites": [["Nb", "2e", 0.2095, 0.25, 0.3335], ["Se", "2e", 0.0734, 0.25, 0.8299], ["Se", "2e", 0.5891, 0.25, 0.8311], ["Se", "2e", 0.738, 0.25, 0.4514]], "relaxed_in": "r²SCAN+rVV10", "starting_structure": "a calculated one from the Alexandria database"}, "values": {"filled_shells": {"Nb 4d": {"electrons_per_atom": 4.0, "centre_eV": null, "lower_mark_eV": null, "upper_mark_eV": -1.3}, "Se 4p": {"electrons_per_atom": 4.2, "centre_eV": -3.94, "lower_mark_eV": -6.5, "upper_mark_eV": -1.7}}, "states_at_the_fermi_level_per_eV_per_atom": 0.29, "mean_states_per_eV_per_atom_in_ranges_from_the_fermi_level": {"−1.5 to 0 eV": 0.22, "−0.3 to 0 eV": 0.25, "0 to 0.3 eV": 0.34, "0 to 1.5 eV": 0.65}, "shares_at_the_fermi_level_percent": {"Nb 4d": 49, "Se 4p": 45, "the rest": 7}, "states_at_the_fermi_level_per_eV_per_atom_of_its_element": {"Nb 4d": 0.57, "Se 4p": 0.18}}, "ground_state": {"method": "r²SCAN+rVV10", "program": "our DFT code", "energy_above_hull_meV_per_atom": 29, "magnetic_order": "none"}, "notes_on_the_results": {"notes": ["Part of Nb 4d lies far down, among the s bands, which pull its lower mark down to −9.6 eV, and can pull its centre too, which comes out at −3.78 eV, so neither is given as a value.", "Within 1.5 eV of the Fermi level the density of states, per eV and atom and averaged over about 0.1 eV, is highest (0.92) at +0.90 eV. Within 1.5 eV of the Fermi level it is lowest (0.14) at −1.35 eV.", "The remaining notes are on the crystal's structure and ground state.", "The crystal lies 29 meV per atom above another structure of this formula, a measured one (COD 1009037) in space group P2_1/m too but with its atoms arranged differently."]}, "run_times": {"this_property": ["Our DFT code, r²SCAN+rVV10 single point with density of states (8 atoms, 280 k-points, 1,729-point k-mesh for the density of states): 26 s on 16 vCPUs (AMD EPYC)."]}}